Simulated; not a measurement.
{"formula": "La6RuZn2", "space_group": "Amm2", "property": "electric field gradients and quadrupole couplings", "method": {"name": "r²SCAN", "program": "dft", "known_error": "In our tests on 74 crystals, 83 quadrupole couplings of various elements lay typically 10% from the measured ones, and within 25% four times in five, though small ones can be far off."}, "notes": ["The gradients are for atoms at rest. Vzz is the tensor's principal value of largest size. A coupling is the size of eQVzz/h, for the isotope's tabulated quadrupole moment Q (Stone, IAEA, INDC(NDS)-0833, 2021). A site's number counts its element's sites in the structure's order."], "caution": "Some of these results are doubtful; see the notes after them.", "values": {"sites": {"La1": {"Vzz_1e21_V_per_m2": -10.2, "asymmetry": 0.85, "Vzz_axis": "along b", "isotope": "139La", "quadrupole_coupling_size_MHz": 50.6, "highest_NQR_line_MHz": 9.99}, "La2": {"Vzz_1e21_V_per_m2": -2.28, "asymmetry": 0.55, "Vzz_axis": "along c", "isotope": "139La", "quadrupole_coupling_size_MHz": 11.3, "highest_NQR_line_MHz": 2.35}, "La3": {"Vzz_1e21_V_per_m2": 12.6, "asymmetry": 0.75, "Vzz_axis": "at 75° to its shortest bond (to Zn)", "isotope": "139La", "quadrupole_coupling_size_MHz": 62.8, "highest_NQR_line_MHz": 12.6}, "La4": {"Vzz_1e21_V_per_m2": -5.01, "asymmetry": 0.3, "Vzz_axis": "at 70° to its shortest bond (to Ru)", "isotope": "139La", "quadrupole_coupling_size_MHz": 24.9, "highest_NQR_line_MHz": 5.29}, "Ru": {"Vzz_1e21_V_per_m2": -9.54, "asymmetry": 0.66, "isotope": "101Ru", "quadrupole_coupling_size_MHz": 106, "highest_NQR_line_MHz": 29.7}, "Zn": {"Vzz_1e21_V_per_m2": 3.84, "asymmetry": 0.53, "isotope": "67Zn", "quadrupole_coupling_size_MHz": 11.3, "highest_NQR_line_MHz": 3.24}}}, "structure": {"cell": {"a": 3.967, "b": 15.358, "c": 8.608}, "sites": [["La", "2a", 0, 0, 0], ["La", "2b", 0.5, 0, 0.3459], ["La", "4d", 0, 0.2016, 0.3702], ["La", "4e", 0.5, 0.1223, 0.6942], ["Ru", "2a", 0, 0, 0.6336], ["Zn", "4e", 0.5, 0.1652, 0.0758]], "relaxed_in": "r²SCAN", "starting_structure": "a calculated one from the Alexandria database"}, "ground_state": {"method": "r²SCAN", "program": "dft", "energy_above_hull_meV_per_atom": 54, "magnetic_order": "none"}, "notes_on_the_results": {"notes": ["At Ru and Zn, a coarser mesh of k-points may change the gradient by up to a quarter, or by 0.04 × 10²¹ V/m² where it is small.", "Where the asymmetry is near 1, Vzz's sign and axis say little."]}, "run_times": {"this_property": ["r²SCAN single point with electric field gradients, 2 runs (9 atoms): 20 s (720 k-points) and 31 s (1,536 k-points) on 16 vCPUs (AMD EPYC)."]}}